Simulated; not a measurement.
{"formula": "CuAlS2", "space_group": "I-42d", "property": "point defect", "of": {"defect": "Mg on Cu's site"}, "method": {"name": "HSE06 supercell at one k-point, with the atoms held where r²SCAN left them after a search in PBEsol, and corrected for its size", "program": "VASP 6.6.1, with our DFT code for the band gap and the permittivities, and pydefect 0.10.1 for the correction", "known_error": "Twenty donors' levels were 0.13 eV from measured ones on average, but the eight deeper than 0.1 eV were 0.3 off and the worst 1.2."}, "notes": ["Charges from +1 to −1 were calculated, in a supercell of 48 atoms whose images lie 9.9 Å apart. There, at one mean-value k-point, away from Γ, VASP relaxed nine defect structures with PBEsol, and then, with r²SCAN, the best at each charge that the defect held. A relaxation stops, often at its first step in the second functional, once it is predicted to gain under 4 meV more in the first or 8 meV in the second, and that gain is counted. One that runs out of steps may have up to 50 meV left. The size correction (after Kumagai and Oba) uses a static permittivity of 7.8 to 8.1 by axis.", "This Mg has its usual valence at a charge of +1, so at −1 the last electrons may be trapped on the host's atoms beside it, or lie in its own 3s shell. Only the nearest neighbours are listed, so longer bonds may be left out.", "The remaining notes are on the crystal's structure and ground state.", "r²SCAN puts Cu's and Ag's filled d levels too high, so such a compound's gap is typically 0.6 to 1.1 eV too narrow, and can close."], "caution": "Some of these results are doubtful; see the notes after them.", "values": {"host_band_gap_eV": 3.16, "stable_charges": [1, -1], "transition_levels": [{"charges": "+1/-1", "above_valence_band_eV": 2.66, "below_conduction_band_eV": 0.5}]}, "structure": {"cell": {"a": 5.294, "c": 10.478}, "sites": [["Cu", "4a", 0, 0, 0], ["Al", "4b", 0, 0, 0.5], ["S", "8d", 0.2568, 0.25, 0.125]], "relaxed_in": "r²SCAN", "starting_structure": "a measured one from the Crystallography Open Database"}, "ground_state": {"method": "r²SCAN", "program": "our DFT code", "energy_above_hull_meV_per_atom": 0, "magnetic_order": "none"}, "notes_on_the_results": {"notes": ["VASP then ran HSE06 on three of the defect's structures and on the perfect cell, with the atoms held. Those are the states that were stable in r²SCAN or might become so, and the hybrid hasn't tested any other charge. The valence-band top is the perfect cell's highest level, moved by r²SCAN's step from its k-point to the true top, and the gap of 3.2 eV is HSE06's by our DFT code.", "As the Fermi level rises through the gap, the defect's charge goes from +1 to −1. (+1/−1) lies 2.66 eV above the valence-band top and 0.50 eV below the conduction-band bottom. It takes more than one electron at once (negative U), and there the charge 0 lies 0.36 eV higher.", "Counting from the valence-band top, the study from r²SCAN's energies, in the same gap, has (+1/−1) at 2.60 eV.", "At a charge of +1, it has 4 S at 2.40 Å, where Cu had 4 S at 2.31 Å. At a charge of −1, it has 4 S at 2.41 to 2.54 Å and 1 Cu at 2.59 Å, where Cu had 4 S at 2.31 Å, and lies 0.3 Å off the site, and one Cu atom has moved 1.2 Å towards the defect's site.", "HSE06 often makes so wide a gap too narrow, by a few tenths of an eV or, in the widest, by over 2 eV, so levels may lie further from one edge or both than is given, and one just inside the true gap may be missed."]}, "run_times": {"this_property": ["Our DFT code, r²SCAN single point (8 atoms, 75 k-points): 2 s on 4 vCPUs (AMD EPYC).", "Our DFT code, HSE06 single point with band energies (8 atoms, 75 k-points, bands at 2 k-points): 17 s on 16 vCPUs (AMD EPYC).", "Our DFT code, r²SCAN single point with band energies (8 atoms, 147 k-points, bands at 4 k-points): 3 s on 4 vCPUs (AMD EPYC).", "Our DFT code, r²SCAN DFPT Γ-point phonons, permittivity and Born charges with their ground state (8 atoms, 5×5×5 k-mesh, 6×6×6 k-mesh for the field's response in a reduced basis): 66 s on 16 vCPUs (AMD EPYC).", "pydefect, finite-size charge corrections, 14 runs: 2 to 3 s each on 4 vCPUs (Intel Xeon), summing to 29 s.", "Its runs, timed or not, include those on the perfect crystal, and the semilocal search for the defect's structures."]}}